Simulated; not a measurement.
{"subject": "Diffusion of Ta in place of Si, with one Si vacancy, along the (114)[1-10] symmetric tilt boundary of WSi2 (C11b)", "series": ["Vacancies, alone or with a guest, diffusing along the (114)[1-10] symmetric tilt boundary of WSi2 (C11b), in which the moving element changes", "Diffusion of Ta in place of Si, with one Si vacancy, along grain boundaries of WSi2 (C11b), in which the boundary changes"], "method": "Plane-wave PAW r²SCAN, at a cutoff of 330 eV, with no spin–orbit coupling, zero-point energy, tunnelling or entropy. The periodic cell has 144 sites and one defect, 9.1 Å from its images. Its size is fixed, as are the atoms at its second boundary, 12.0 Å away. The perfect crystal's cell has 81 sites, and meshes that are about as dense. The perfect crystal's lowest form was also relaxed in r²SCAN in a cell of 432 sites. That changes its lowest energy by -0.37 eV in r²SCAN, -0.31 eV in PBEsol and -0.31 eV in RPBE, and the segregation energies count from there. The perfect crystal's barriers are still the smaller cell's. A learned potential proposed the defect's forms and the hops between them, some of several atoms at once, within about 4.5 Å of the boundary. An optimiser of ours then relaxed on r²SCAN's forces the forms that might be lowest, and the forms and saddles of the lowest routes, aiming at 0.03 eV/Å, on 4 k-points and with a Gaussian smearing of 0.25 eV. Those runs had no spin. It passed by those of the host's hops that the potential, corrected by the case's DFT results, put about 0.3 eV or more under their route's top. Hops in which atoms pass from site to site in a ring round the cell, or that take an antisite about half its width from the rest of the defect, were left out. Each relaxed hop was traced from end to end, in steps that move no atom by more than about 1 Å, so a short one may have no points but its ends and its top. No frequencies were calculated. Each energy is a single point on 29 k-points, with a search for lower electronic states, extrapolated from a smearing of 0.15 eV. There the program solves a few k-points and interpolates to the rest, and the search's trials take a coarser mesh. The other methods are such single points on r²SCAN's deciding structures, on 29 k-points, scaled to their own volume of WSi2: PBEsol (330 eV, lengths × 0.9988) and RPBE (330 eV, lengths × 1.011). Lengths, charges and moments are r²SCAN's. A route is a chain of hops that carries Ta on without end, at least partly along the named direction, and its migration barrier is its highest point over that defect's lowest form. A guest and its vacancy or extra atom travel together, within about half the cell's width, so routes on which they part are left out. Of the host's atoms only Si was sent from site to site, so forms and routes with antisites weren't sought, though any that turned up count. They could raise or lower the barrier. Each migration barrier counts from the lowest state in its own cell, so where the boundary binds the mover it can have a higher one than the crystal and still carry more.", "known_errors": "In random cases without a gap, a second search, twice as hard and on another potential, changed the easiest direction's value by 0.03 eV on average (2% of the mean value), and by over 0.1 eV in 4 of 32, and the other direction's by 0.02 eV on average (1% of the mean value), and by over 0.1 eV in 3 of 32. In tests, mostly of metals' grain boundaries, a new search in a cell of about twice the area changed the easiest direction's value by 0.15 eV on average (8% of the mean value), and by over 0.1 eV in 7 of 12, and the other direction's by 0.13 eV on average (6% of the mean value), and by over 0.1 eV in 3 of 11. One ordered boundary or interface at 0 K isn't a real one, which is more disordered and has many routes. In MoSi2 and WSi2 a defect's energy can converge slowly with the cell's size. So a weak binding's sign may differ at a lower coverage. ", "lab_check": "Too few measurements could be compared to pass or fail our migration barriers in conducting compounds. The mean error of r²SCAN was 1.56 eV for 3 loosely measured activation energies of guests in films of TiN (205% of their size, with all of ours too high). Such measurements disagree widely, and a film may have open gaps between its grains.", "clean_boundary": {"method": "r²SCAN", "crystal": "C11b", "disorientation_deg": 81.48, "energy_J_m2": 2.038, "excess_volume_A": 0.17, "work_of_separation_J_m2": 3.56, "roomiest_hole_radius_A": 2.04, "roomiest_hole_radius_in_the_bulk_A": 1.74, "repeat_in_coincidence_cells": 1, "found_by": "A search of 1,028 trials on interatomic potentials, ranked by the learned PET-MAD, varied the grains' slide, the boundary's number of atoms and its repeat, at the crystal's composition. r²SCAN relaxed the lowest candidates, and this is the lowest of those that ended soundly, or the simplest that ties with it. Another form lies within 3% of its energy."}, "in_the_perfect_crystal": [{"defect": "Ta in place of Si, with one Si vacancy", "searched": {"PET-MAD": {"starts": 42, "forms": 11, "paths": 20}, "r²SCAN": {"forms": 2, "paths": 2}}, "forms": [{"form": "A", "Ta": {"neighbours_A": {"W": [2.52, 2.58, 2.84, 2.84, 3.29], "Si": [2.62, 2.62, 2.73, 2.74, 2.87, 3.03]}, "next_atom_beyond_those_A": 3.64, "Voronoi_volume_A3": 16.5, "from_the_nearest_Si_site_A": 0.7, "Bader_charge_e": 1.08}, "emptiest_Si_site_before_it_was_emptied": {"neighbours_A": {"Si": [2.58, 2.63, 2.63, 2.63, 2.63, 3.21, 3.21, 3.21, 3.21], "W": [2.61, 2.61, 2.61, 2.61, 2.61]}, "next_atom_beyond_those_A": 4.12, "Voronoi_volume_A3": 13.4}, "nearest_atom_to_that_site_now_A": 1.94, "Ta_to_that_A": 1.94, "over_the_lowest_form_eV": {"r²SCAN": 0.0}}, {"form": "B", "Ta": {"neighbours_A": {"Si": [2.64, 2.64, 2.64, 2.7, 2.7, 3.19, 3.19, 3.31], "W": [2.64, 2.66, 2.66, 2.7, 2.7]}, "next_atom_beyond_those_A": 4.04, "Voronoi_volume_A3": 14.3, "from_the_nearest_Si_site_A": 0.06, "Bader_charge_e": 0.99}, "emptiest_Si_site_before_it_was_emptied": {"neighbours_A": {"Si": [2.58, 2.63, 2.63, 2.63, 2.63, 3.21, 3.21, 3.21, 3.21], "W": [2.61, 2.61, 2.61, 2.61, 2.61]}, "next_atom_beyond_those_A": 4.12, "Voronoi_volume_A3": 13.4}, "nearest_atom_to_that_site_now_A": 2.47, "Ta_to_that_A": 3.16, "over_the_lowest_form_eV": {"r²SCAN": 1.11}}], "main_hops": [{"hop": 1, "between_forms": ["A", "A"], "atoms_that_move_A": [["Ta", 1.25]], "Ta_at_the_top": {"neighbours_A": {"W": [2.5, 2.5], "Si": [2.63, 2.63, 2.63, 2.63]}, "next_atom_beyond_those_A": 3.18, "Voronoi_volume_A3": 17.0, "Bader_charge_e": 1.08}, "top_over_its_two_ends_eV": {"r²SCAN": [0.36, 0.36]}, "top_over_the_lowest_form_eV": {"r²SCAN": 0.36}}, {"hop": 2, "between_forms": ["A", "B"], "atoms_that_move_A": [["Si", 2.39]], "Si_at_the_top": {"neighbours_A": {"W": [2.38, 2.48, 2.7], "Si": [2.39, 2.49, 2.95], "Ta": [2.69]}, "next_atom_beyond_those_A": 3.06, "Voronoi_volume_A3": 16.2, "Bader_charge_e": -0.04}, "top_over_its_two_ends_eV": {"r²SCAN": [1.42, 0.3]}, "top_over_the_lowest_form_eV": {"r²SCAN": 1.42}}], "lowest_route_in_any_direction": {"hops_in_a_repeat": 10, "repeat_A": 4.54, "highest_hop": 2, "migration_barrier_eV": {"r²SCAN": 1.42, "PBEsol": 1.4, "RPBE": 1.32}}}], "at_the_boundary": [{"defect": "Ta in place of Si, with one Si vacancy", "searched": {"PET-MAD": {"starts": 292, "forms": 277, "paths": 431}, "r²SCAN": {"forms": 38, "paths": 20, "further_tops_looked_at": 18}}, "forms": [{"form": "A", "Ta": {"height_A": 0.5, "neighbours_A": {"Si": [2.7, 2.74, 3.01, 3.1, 3.15, 3.17, 3.31, 3.39], "W": [2.81, 2.81, 2.85, 2.92, 3.06, 3.12, 3.23]}, "next_atom_beyond_those_A": 3.6, "Voronoi_volume_A3": 17.9, "from_the_nearest_Si_site_A": 0.9, "Bader_charge_e": 1.05}, "emptiest_Si_site_before_it_was_emptied": {"height_A": 0.21, "neighbours_A": {"Si": [2.33, 2.33, 2.53, 2.56, 2.79, 3.0], "W": [2.45, 2.55, 2.67, 2.94]}, "next_atom_beyond_those_A": 3.39, "Voronoi_volume_A3": 13.5}, "nearest_atom_to_that_site_now_A": 1.51, "Ta_to_that_A": 1.51, "over_the_lowest_form_eV": {"r²SCAN": 0.0}}, {"form": "B", "Ta": {"height_A": 0.54, "neighbours_A": {"W": [2.67, 2.8, 2.81, 3.06, 3.09, 3.11, 3.12], "Si": [2.73, 2.75, 3.04, 3.08, 3.11, 3.13, 3.32, 3.34]}, "next_atom_beyond_those_A": 3.52, "Voronoi_volume_A3": 17.5, "from_the_nearest_Si_site_A": 0.79, "Bader_charge_e": 1.05}, "emptiest_Si_site_before_it_was_emptied": {"height_A": 0.21, "neighbours_A": {"Si": [2.33, 2.33, 2.53, 2.56, 2.79, 3.0], "W": [2.45, 2.55, 2.67, 2.94]}, "next_atom_beyond_those_A": 3.39, "Voronoi_volume_A3": 13.5}, "nearest_atom_to_that_site_now_A": 1.63, "Ta_to_that_A": 1.63, "host_atoms_well_off_their_sites": 2, "over_the_lowest_form_eV": {"r²SCAN": 0.01}}, {"form": "C", "Ta": {"height_A": 0.28, "neighbours_A": {"Si": [2.36, 2.52, 2.53, 2.61, 2.63], "W": [2.65, 2.75, 2.8, 2.91]}, "next_atom_beyond_those_A": 3.23, "Voronoi_volume_A3": 14.8, "from_the_nearest_Si_site_A": 0.34, "Bader_charge_e": 0.82}, "emptiest_Si_site_before_it_was_emptied": {"height_A": 0.65, "neighbours_A": {"Si": [2.38, 2.39, 2.52, 2.53, 2.79, 2.94], "W": [2.49, 2.53, 2.62, 2.76]}, "next_atom_beyond_those_A": 3.34, "Voronoi_volume_A3": 13.3}, "nearest_atom_to_that_site_now_A": 1.98, "Ta_to_that_A": 4.35, "over_the_lowest_form_eV": {"r²SCAN": 1.45}}, {"form": "D", "Ta": {"height_A": 1.09, "neighbours_A": {"W": [2.55, 2.64, 2.67, 2.85, 3.05], "Si": [2.57, 2.67, 2.75, 2.92, 2.93, 3.14]}, "next_atom_beyond_those_A": 3.43, "Voronoi_volume_A3": 15.9, "from_the_nearest_Si_site_A": 0.59, "Bader_charge_e": 1.0}, "emptiest_Si_site_before_it_was_emptied": {"height_A": 0.21, "neighbours_A": {"Si": [2.33, 2.33, 2.53, 2.56, 2.79, 3.0], "W": [2.45, 2.55, 2.67, 2.94]}, "next_atom_beyond_those_A": 3.39, "Voronoi_volume_A3": 13.5}, "nearest_atom_to_that_site_now_A": 1.48, "Ta_to_that_A": 1.75, "host_atoms_well_off_their_sites": 1, "over_the_lowest_form_eV": {"r²SCAN": 2.06}}, {"form": "E", "Ta": {"height_A": 1.79, "neighbours_A": {"W": [2.6, 2.65, 2.69, 2.79, 2.81], "Si": [2.69, 2.7, 2.72, 2.8, 2.84, 3.08, 3.14, 3.36, 3.4]}, "next_atom_beyond_those_A": 3.88, "Voronoi_volume_A3": 15.2, "from_the_nearest_Si_site_A": 0.1, "Bader_charge_e": 1.01}, "emptiest_Si_site_before_it_was_emptied": {"height_A": 0.21, "neighbours_A": {"Si": [2.33, 2.33, 2.53, 2.56, 2.79, 3.0], "W": [2.45, 2.55, 2.67, 2.94]}, "next_atom_beyond_those_A": 3.39, "Voronoi_volume_A3": 13.5}, "nearest_atom_to_that_site_now_A": 2.03, "Ta_to_that_A": 3.31, "over_the_lowest_form_eV": {"r²SCAN": 2.7}}, {"form": "F", "Ta": {"height_A": 0.11, "neighbours_A": {"Si": [2.42, 2.53, 2.7, 2.74, 3.09], "W": [2.56, 2.69, 2.82, 2.83]}, "next_atom_beyond_those_A": 3.29, "Voronoi_volume_A3": 16.3, "from_the_nearest_Si_site_A": 0.18, "Bader_charge_e": 0.87}, "emptiest_Si_site_before_it_was_emptied": {"height_A": 1.59, "neighbours_A": {"Si": [2.33, 2.38, 2.54, 2.66, 2.94], "W": [2.55, 2.56, 2.59, 2.62, 2.71]}, "next_atom_beyond_those_A": 3.19, "Voronoi_volume_A3": 13.1}, "nearest_atom_to_that_site_now_A": 1.86, "Ta_to_that_A": 2.32, "over_the_lowest_form_eV": {"r²SCAN": 2.77}}], "main_hops": [{"hop": 1, "between_forms": ["F", "one that isn't listed"], "atoms_that_move_A": [["Si", 1.54]], "Si_at_the_top": {"height_A": 0.81, "neighbours_A": {"Si": [2.46, 2.5, 2.53, 2.61], "W": [2.54, 2.61, 2.75, 2.97]}, "next_atom_beyond_those_A": 3.27, "Voronoi_volume_A3": 16.2, "Bader_charge_e": -0.09}, "top": "Its higher end, as no barrier was found between the two.", "top_over_the_lowest_form_eV": {"r²SCAN": 2.77}}, {"hop": 2, "between_forms": ["D", "F"], "atoms_that_move_A": [["Ta", 1.76], ["Si", 1.34]], "Ta_at_the_top": {"height_A": 0.01, "neighbours_A": {"W": [2.5, 2.57, 2.88, 2.89], "Si": [2.54, 2.57, 2.72, 2.85, 2.91, 3.05]}, "next_atom_beyond_those_A": 3.49, "Voronoi_volume_A3": 16.3, "Bader_charge_e": 0.95}, "top_over_its_two_ends_eV": {"r²SCAN": [0.82, 0.1]}, "top_over_the_lowest_form_eV": {"r²SCAN": 2.88}}, {"hop": 3, "between_forms": ["C", "E"], "atoms_that_move_A": [["Ta", 3.27], ["Si", 2.75]], "Ta_at_the_top": {"height_A": 0.6, "neighbours_A": {"Si": [2.4, 2.68, 2.88], "W": [2.42, 2.58, 2.76]}, "next_atom_beyond_those_A": 3.01, "Voronoi_volume_A3": 17.5, "Bader_charge_e": 0.87}, "top_over_its_two_ends_eV": {"r²SCAN": [3.41, 2.15]}, "top_over_the_lowest_form_eV": {"r²SCAN": 4.85}}], "lowest_route_along_[1-10]": {"hops_in_a_repeat": 15, "repeat_A": {"[1-10]": 4.54, "[22-1]": 0.0}, "highest_hop": 2, "migration_barrier_eV": {"r²SCAN": 2.88, "PBEsol": 2.75, "RPBE": 2.57}}, "lowest_route_along_[22-1]": {"hops_in_a_repeat": 16, "repeat_A": {"[1-10]": 2.27, "[22-1]": 5.99}, "highest_hop": 3, "migration_barrier_eV": {"r²SCAN": 4.85, "PBEsol": 4.77, "RPBE": 4.45}}}], "result": {"in the perfect crystal": {"migration_barrier_eV": {"r²SCAN": 1.42, "PBEsol": 1.4, "RPBE": 1.32}}, "along [1-10]": {"migration_barrier_eV": {"r²SCAN": 2.88, "PBEsol": 2.75, "RPBE": 2.57}}, "along [22-1]": {"migration_barrier_eV": {"r²SCAN": 4.85, "PBEsol": 4.77, "RPBE": 4.45}}, "segregation_energy_eV_negative_if_bound": {"r²SCAN": -3.29, "PBEsol": -3.26, "RPBE": -2.92}, "easiest_top_over_the_lowest_state_in_the_perfect_crystal_eV": {"r²SCAN": -0.41, "PBEsol": -0.51, "RPBE": -0.35}, "easiest_direction_less_the_perfect_crystal_eV": {"r²SCAN": 1.46, "PBEsol": 1.35, "RPBE": 1.25}, "agreement": "The methods agree on the sign. In r²SCAN, PBEsol and RPBE the migration barrier is higher along the boundary. They span 0.21 eV, or 14% of the largest.", "with_the_segregation_energy_counted": {"about": "That difference plus the segregation energy is the change in the activation energy of the flux that this defect carries, while it's dilute and in equilibrium with the perfect crystal. A strongly bound one soon fills its sites, and then gains less. Another defect may carry more.", "easiest_direction_less_the_perfect_crystal_eV": {"r²SCAN": -1.83, "PBEsol": -1.91, "RPBE": -1.67}, "agreement": "The methods agree on the sign. In r²SCAN, PBEsol and RPBE that flux has a lower activation energy along the boundary. They span 0.24 eV, or 13% of the largest."}, "log10_rates": {"about": "The common logarithm of (kT/h) exp(−E/kT), per second, with that migration barrier as E. The prefactor is assumed, and entropies and correlation are left out, so it may be off by a few powers of ten. It's for a defect that is already there.", "at_100_C": {"easiest direction": {"r²SCAN": -26.0, "PBEsol": -24.3, "RPBE": -21.8, "spread": 4.2}, "perfect crystal": {"r²SCAN": -6.3, "PBEsol": -6.0, "RPBE": -4.9, "spread": 1.4}}, "at_400_C": {"easiest direction": {"r²SCAN": -8.4, "PBEsol": -7.4, "RPBE": -6.1, "spread": 2.3}, "perfect crystal": {"r²SCAN": 2.5, "PBEsol": 2.7, "RPBE": 3.3, "spread": 0.8}}}}, "structures": {"of": "Ta in place of Si, with one Si vacancy, at the boundary, relaxed in r²SCAN", "cell_A": [[6.8128, -5.9878, 0.0], [6.8128, 5.9878, 0.0], [0.0, 0.0, 24.0096]], "boundary_at_z_A": 12.0, "symbols": "W W W W W W Si Si Si Si Si Si Si Si Si Si Si Si Si Si Si Si Si Si W W W W W W W W W W W W W W W W W W W W W W W W W W W W W W W W W W W W W W W W W W Si Si Si Si Si Si Si Si Si Si Si Si Si Si Si Si Si Si Si Si Si Si Si Si Si Si Si Si Si Si Si Si Si Si Si Si Si Si Si Si Si Si Si Si Si Si Si Si Si Si Si Si Si Si Si Si Si Si Si Si Si Si Si Si Si Si Si Si Si Si Si Si Si Si Si Si Ta", "lowest_form_A": [[0.14, 4.98, 0.59], [4.12, 0.9, 22.95], [4.68, 4.98, 0.59], [8.66, 0.9, 22.95], [9.22, 4.98, 0.59], [13.2, 0.9, 22.95], [0.85, 2.56, 0.21], [2.73, 1.5, 1.09], [2.54, 4.21, 1.71], [1.9, 0.11, 22.13], [-0.33, 3.46, 22.42], [2.28, 4.47, 23.36], [5.39, 2.56, 0.21], [7.27, 1.5, 1.09], [7.08, 4.21, 1.71], [6.44, 0.11, 22.13], [4.22, 3.46, 22.42], [6.82, 4.47, 23.36], [9.93, 2.56, 0.21], [11.82, 1.5, 1.09], [11.62, 4.21, 1.71], [10.98, 0.11, 22.13], [8.76, 3.46, 22.42], [11.36, 4.47, 23.36], [0.36, 0.75, 2.12], [2.56, 2.48, 3.58], [0.28, 4.2, 5.07], [-2.02, 5.92, 6.54], [2.49, 1.66, 8.06], [0.18, 3.38, 9.53], [-2.03, 5.15, 10.95], [2.22, 0.91, 12.58], [2.06, 5.28, 14.14], [-0.22, 3.49, 15.55], [2.01, 1.78, 17.04], [4.26, 0.06, 18.52], [-0.3, 4.35, 20.02], [1.99, 2.64, 21.49], [4.9, 0.75, 2.12], [7.1, 2.47, 3.58], [4.82, 4.2, 5.07], [2.52, 5.92, 6.56], [7.05, 1.65, 8.03], [4.74, 3.37, 9.51], [2.42, 5.14, 11.07], [6.78, 0.92, 12.53], [6.54, 5.22, 14.11], [4.31, 3.48, 15.57], [6.55, 1.78, 17.05], [8.8, 0.07, 18.54], [4.24, 4.34, 20.03], [6.53, 2.64, 21.5], [9.44, 0.75, 2.12], [11.64, 2.47, 3.58], [9.36, 4.2, 5.06], [7.06, 5.92, 6.54], [11.59, 1.64, 8.04], [9.29, 3.36, 9.46], [7.07, 5.13, 10.98], [11.28, 0.97, 12.58], [11.13, 5.2, 14.08], [8.84, 3.5, 15.58], [11.1, 1.79, 17.06], [13.34, 0.06, 18.53], [8.78, 4.35, 20.03], [11.07, 2.64, 21.5], [0.27, 3.31, 2.6], [0.31, 5.9, 3.08], [2.56, 5.06, 4.11], [0.28, 1.62, 4.56], [2.53, 0.78, 5.59], [2.53, 3.35, 6.07], [0.24, 2.5, 7.07], [0.24, 5.08, 7.54], [2.49, 4.22, 8.59], [0.23, 0.79, 8.99], [0.2, 5.89, 10.09], [0.08, 1.61, 11.36], [2.4, 2.65, 10.62], [-0.14, 1.7, 13.73], [2.06, 2.73, 14.48], [2.05, 0.06, 15.06], [-0.24, 0.92, 16.1], [2.03, 4.35, 16.54], [-0.26, 5.21, 17.55], [-0.26, 2.64, 18.02], [1.98, 3.48, 19.05], [1.98, 0.91, 19.53], [-0.3, 1.76, 20.52], [1.94, 5.21, 20.98], [4.81, 3.31, 2.6], [4.85, 5.9, 3.08], [7.1, 5.06, 4.11], [4.82, 1.62, 4.56], [7.08, 0.77, 5.57], [7.07, 3.35, 6.05], [4.78, 2.52, 7.08], [4.77, 5.08, 7.56], [7.03, 4.24, 8.54], [4.76, 0.81, 8.98], [4.74, 5.87, 10.13], [7.07, 2.55, 10.41], [4.51, 1.59, 11.35], [5.98, 3.35, 12.3], [4.08, 4.44, 13.02], [4.34, 1.73, 13.71], [6.61, 2.63, 14.61], [6.57, 0.01, 14.99], [4.3, 0.91, 16.09], [6.56, 4.35, 16.55], [4.27, 5.21, 17.56], [4.27, 2.64, 18.03], [6.52, 3.48, 19.06], [6.52, 0.91, 19.54], [4.24, 1.76, 20.52], [6.48, 5.22, 20.98], [9.35, 3.31, 2.6], [9.39, 5.9, 3.08], [11.64, 5.06, 4.11], [9.36, 1.62, 4.56], [11.62, 0.77, 5.58], [11.61, 3.35, 6.05], [9.33, 2.51, 7.07], [9.32, 5.09, 7.54], [11.57, 4.24, 8.53], [9.31, 0.78, 9.01], [9.29, 5.9, 10.07], [11.57, 2.53, 10.41], [9.11, 1.62, 11.37], [10.64, 3.4, 12.36], [8.7, 4.46, 13.03], [8.89, 1.77, 13.73], [11.19, 2.66, 14.62], [11.13, 0.06, 15.08], [8.83, 0.92, 16.11], [11.12, 4.35, 16.54], [8.82, 5.21, 17.56], [8.81, 2.64, 18.04], [11.07, 3.48, 19.06], [11.07, 0.91, 19.54], [8.79, 1.76, 20.52], [11.02, 5.22, 20.98], [0.1, 4.09, 12.51]], "top_of_the_easiest_route_A": [[0.14, 4.98, 0.59], [4.12, 0.9, 22.95], [4.68, 4.98, 0.59], [8.66, 0.9, 22.95], [9.22, 4.98, 0.59], [13.2, 0.9, 22.95], [0.85, 2.56, 0.21], [2.73, 1.5, 1.09], [2.54, 4.21, 1.71], [1.9, 0.11, 22.13], [-0.33, 3.46, 22.42], [2.28, 4.47, 23.36], [5.39, 2.56, 0.21], [7.27, 1.5, 1.09], [7.08, 4.21, 1.71], [6.44, 0.11, 22.13], [4.22, 3.46, 22.42], [6.82, 4.47, 23.36], [9.93, 2.56, 0.21], [11.82, 1.5, 1.09], [11.62, 4.21, 1.71], [10.98, 0.11, 22.13], [8.76, 3.46, 22.42], [11.36, 4.47, 23.36], [0.39, 0.76, 2.11], [2.59, 2.47, 3.56], [0.34, 4.2, 5.05], [-1.94, 5.93, 6.53], [2.6, 1.63, 7.99], [0.26, 3.36, 9.5], [-1.86, 5.15, 10.99], [2.08, 0.84, 12.68], [1.9, 5.21, 14.16], [-0.32, 3.48, 15.6], [1.94, 1.77, 17.08], [4.21, 0.06, 18.54], [-0.34, 4.34, 20.04], [1.97, 2.63, 21.5], [4.93, 0.76, 2.11], [7.14, 2.48, 3.56], [4.88, 4.2, 5.05], [2.6, 5.92, 6.52], [7.13, 1.65, 8.01], [4.87, 3.4, 9.49], [2.7, 5.28, 10.92], [6.61, 0.98, 12.57], [6.43, 5.22, 14.1], [4.23, 3.48, 15.58], [6.48, 1.78, 17.07], [8.75, 0.06, 18.55], [4.2, 4.34, 20.04], [6.51, 2.63, 21.5], [9.47, 0.75, 2.11], [11.68, 2.48, 3.56], [9.42, 4.2, 5.05], [7.13, 5.92, 6.53], [11.68, 1.65, 8.01], [9.37, 3.38, 9.48], [7.17, 5.09, 10.97], [11.27, 0.96, 12.57], [11.03, 5.17, 14.12], [8.77, 3.48, 15.58], [11.02, 1.77, 17.07], [13.3, 0.06, 18.54], [8.74, 4.34, 20.04], [11.05, 2.63, 21.5], [0.29, 3.31, 2.6], [0.34, 5.9, 3.08], [2.61, 5.06, 4.1], [0.33, 1.63, 4.55], [2.6, 0.8, 5.59], [2.6, 3.36, 6.07], [0.33, 2.51, 7.06], [0.34, 5.08, 7.55], [2.58, 4.16, 8.62], [0.4, 0.82, 8.98], [0.34, 5.9, 10.09], [-0.02, 1.51, 11.3], [-0.36, 4.44, 13.12], [-0.22, 1.79, 13.66], [2.0, 2.63, 14.63], [1.95, 0.04, 15.1], [-0.32, 0.91, 16.09], [1.95, 4.34, 16.57], [-0.33, 5.2, 17.57], [-0.33, 2.63, 18.05], [1.94, 3.48, 19.07], [1.94, 0.9, 19.55], [-0.33, 1.75, 20.52], [1.91, 5.21, 20.98], [4.83, 3.31, 2.6], [4.88, 5.9, 3.08], [7.15, 5.07, 4.1], [4.86, 1.63, 4.55], [7.14, 0.77, 5.56], [7.14, 3.35, 6.04], [4.86, 2.52, 7.06], [4.84, 5.08, 7.53], [7.1, 4.25, 8.52], [4.86, 0.82, 9.0], [4.9, 5.91, 10.04], [7.12, 2.52, 10.37], [4.11, 1.67, 11.2], [5.84, 3.35, 12.14], [4.03, 4.45, 13.08], [4.29, 1.69, 13.67], [6.51, 2.66, 14.59], [6.48, 0.07, 15.09], [4.22, 0.9, 16.1], [6.49, 4.34, 16.55], [4.21, 5.2, 17.57], [4.21, 2.63, 18.05], [6.48, 3.48, 19.06], [6.48, 0.91, 19.55], [4.22, 1.75, 20.52], [6.46, 5.21, 20.98], [9.38, 3.31, 2.6], [9.43, 5.9, 3.08], [11.69, 5.06, 4.11], [9.41, 1.63, 4.55], [11.68, 0.78, 5.56], [11.69, 3.36, 6.04], [9.41, 2.52, 7.05], [9.41, 5.08, 7.54], [11.69, 4.26, 8.53], [9.4, 0.78, 8.93], [9.39, 5.9, 10.11], [11.64, 2.56, 10.39], [9.1, 1.65, 11.36], [10.59, 3.41, 12.27], [8.61, 4.37, 13.09], [8.79, 1.73, 13.71], [11.09, 2.62, 14.61], [11.03, 0.06, 15.08], [8.76, 0.91, 16.11], [11.04, 4.33, 16.56], [8.76, 5.2, 17.57], [8.75, 2.63, 18.05], [11.02, 3.48, 19.07], [11.02, 0.9, 19.55], [8.76, 1.75, 20.52], [11.0, 5.21, 20.98], [1.66, 3.29, 12.01]]}, "run_times": ["search for forms and paths on the learned potential PET-MAD (143 atoms): 2,904 s on 16 vCPUs (AMD EPYC).", "r²SCAN relaxations of forms, paths and saddles in the DFT code, 14 runs (143 atoms): 11 to 199 s each on one H100.", "force constants on the learned potential PET-MAD, from which DFT's optimiser starts, 10 runs (143 atoms): 68 to 409 s each on 8 vCPUs (AMD EPYC, Intel Xeon).", "search for forms and paths on the learned potential PET-MAD, 14 runs (80 to 143 atoms): 4 to 691 s each on 8 vCPUs (AMD EPYC, Intel Xeon).", "r²SCAN single point, with a search for lower electronic states, in the DFT code, 10 runs (143 to 432 atoms): 23 to 51 s each on one H100.", "PBEsol stresses of the perfect crystal, for its lattice, in the DFT code (3 atoms): 22 s on 16 vCPUs (AMD EPYC).", "PBEsol single point, with a search for lower electronic states, in the DFT code, 6 runs (143 to 432 atoms): 17 to 29 s each on one H100.", "RPBE stresses of the perfect crystal, for its lattice, in the DFT code (3 atoms): 25 s on 16 vCPUs (AMD EPYC).", "RPBE single point, with a search for lower electronic states, in the DFT code, 7 runs (143 to 432 atoms): 17 to 31 s each on one H100.", "r²SCAN single point, with a search for lower electronic states, in the DFT code (144 atoms): 21 s on one H200.", "PBEsol single point, with a search for lower electronic states, in the DFT code (144 atoms): 18 s on one H200.", "r²SCAN relaxations of forms, paths and saddles in the DFT code, 3 runs (80 atoms): 264 to 309 s each on 8 vCPUs (AMD EPYC 9755).", "r²SCAN single point, with a search for lower electronic states, in the DFT code, 6 runs (80 to 81 atoms): 156 to 293 s each on 8 vCPUs (AMD EPYC, AMD EPYC 9755).", "PBEsol single point, with a search for lower electronic states, in the DFT code, 4 runs (80 to 81 atoms): 87 to 151 s each on 8 vCPUs (AMD EPYC, AMD EPYC 9755).", "RPBE single point, with a search for lower electronic states, in the DFT code, 4 runs (80 to 81 atoms): 119 to 135 s each on 8 vCPUs (AMD EPYC, AMD EPYC 9755).", "r²SCAN relaxation (80 atoms): 56 s on 8 vCPUs (AMD EPYC 9755).", "r²SCAN relaxation (431 atoms): 32 s on one H100."]}